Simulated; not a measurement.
{"formula": "BaAl2O4", "space_group": "P6_3", "property": "point defect", "of": {"defect": "Mg on Al's site", "site": ["Al", "2b", "1/3", "2/3", 0.8009]}, "method": {"name": "HSE06 supercell at one k-point, with the atoms held where r²SCAN left them after a search in PBEsol, and corrected for its size", "program": "VASP 6.6.1, with our DFT code for the band gap and the permittivities, and pydefect 0.10.1 for the correction", "known_error": "Only two deep acceptors' levels were checked, which were 0.06 and 0.13 eV deeper than measured; it binds localised holes less deeply than our study in r²SCAN, by up to 2 eV in the widest gaps."}, "notes": ["This Mg has no valence electron left to give once the defect's charge is −1, so at +1 the further holes are on the host's atoms, some of which may have formed a new bond. Only the nearest neighbours are listed, so longer bonds may be left out.", "The remaining notes are on the crystal's structure and ground state.", "The gap in r²SCAN is typically 20 to 30% too narrow, by our tests."], "caution": "Some of these results are doubtful; see the notes after them.", "values": {"host_band_gap_eV": 5.8, "stable_charges": [1, -1], "further_charges_may_be_stable": true, "transition_levels": [{"charges": "+1/-1", "above_valence_band_eV": 0.93, "below_conduction_band_eV": 4.88}]}, "structure": {"cell": {"a": 10.458, "c": 8.789}, "sites": [["Ba", "2a", 0, 0, 0], ["Ba", "6c", 0.0077, 0.5009, 0.0121], ["Al", "2b", "1/3", "2/3", 0.2018], ["Al", "2b", "1/3", "2/3", 0.8009], ["Al", "6c", 0.1539, 0.3281, 0.7048], ["Al", "6c", 0.1552, 0.3311, 0.3181], ["O", "2b", "1/3", "2/3", 1.0013], ["O", "6c", -0.0031, 0.8197, 0.7342], ["O", "6c", -0.0004, 0.3136, 0.8006], ["O", "6c", 0.1112, 0.3212, 0.5114], ["O", "6c", 0.1818, 0.6846, 0.7439], ["O", "6c", 0.1792, 0.5009, 0.2565]], "relaxed_in": "r²SCAN", "starting_structure": "a measured one from the Crystallography Open Database"}, "ground_state": {"method": "r²SCAN", "program": "our DFT code", "energy_above_hull_meV_per_atom": 0, "magnetic_order": "none"}, "notes_on_the_results": {"notes": ["Charges from +3 to −1 were calculated, in a supercell of 112 atoms whose images lie 10.5 Å apart. There, at one mean-value k-point, away from Γ, VASP relaxed 18 defect structures with PBEsol, and then, with r²SCAN, the best at each charge that the defect held. A relaxation stops, often at its first step in the second functional, once it is predicted to gain under 4 meV more in the first or 8 meV in the second, and that gain is counted. One that runs out of steps may have up to 50 meV left. The size correction (after Kumagai and Oba) uses a static permittivity of 10.6 to 10.8 by axis. Of three sites it is on the one that is lowest at a charge of −1, by 0.18 and 0.23 eV in PBEsol. Its other charges were started only there, and on another site its levels may differ. Of the four sites that Al has, only three were calculated.", "VASP then ran HSE06 on three of the defect's structures and on the perfect cell, with the atoms held. Those are the states that were stable in r²SCAN or might become so, and the hybrid hasn't tested any other charge. The valence-band top is the perfect cell's highest level, moved by r²SCAN's step from its k-point to the true top, and the gap of 5.8 eV is HSE06's by our DFT code.", "As the Fermi level rises through the gap, the defect's charge goes from +1 to −1. (+1/−1) lies 0.93 eV above the valence-band top and 4.88 eV below the conduction-band bottom. It takes more than one electron at once, but there the charge 0 lies 0.09 eV higher, so near that a negative U isn't shown.", "Counting from the valence-band top, the study from r²SCAN's energies, in the same gap, has (+1/0) unsettled at 0.13 eV; (0/−1) at 1.59 eV. That study's energy at a charge of 0 isn't plain r²SCAN's, whose self-interaction tends to spread a carrier. The trapped hole's energy is taken from its orbital, as calculated in the same structure without that carrier.", "At a charge of −1, it has 4 O at 1.92 Å, where Al had 4 O at 1.76 Å. At a charge of +1, it has 4 O at 1.86 to 2.06 Å, where Al had 4 O at 1.76 Å, and lies 0.4 Å off the site, and 3 O atoms have moved 1.0 to 1.2 Å off their sites.", "At a charge of +1, HSE06 leaves a force of 0.8 eV/Å, net of any in the perfect cell, on an atom, so that state might gain up to some tenths of an eV by relaxing. With self-interaction taken out, the study in r²SCAN traps a hole 1.59 eV from the valence-band top, at a charge of 0. Methods can differ by half an eV or more on such a carrier, even on one structure.", "HSE06 often makes so wide a gap too narrow, by a few tenths of an eV or, in the widest, by over 2 eV, so levels may lie further from one edge or both than is given, and one just inside the true gap may be missed."]}, "run_times": {"this_property": ["Our DFT code, r²SCAN single point (56 atoms, 3×3×3 k-mesh): 14 s on 16 vCPUs (AMD EPYC).", "Our DFT code, HSE06 single point with band energies (56 atoms, 12 k-points, bands at 1 k-point): 3.6 min on 32 vCPUs (AMD EPYC).", "Our DFT code, r²SCAN single point with band energies (56 atoms, 36 k-points, bands at 4 k-points): 24 s on 16 vCPUs (AMD EPYC).", "Our DFT code, r²SCAN DFPT Γ-point phonons, permittivity and Born charges with their ground state (56 atoms, 3×3×3 k-mesh, further k-points of its own for the field's response): 6.1 min on 16 vCPUs (AMD EPYC).", "pydefect, finite-size charge corrections, 28 runs: 2 to 5 s each on 4 vCPUs, summing to 84 s.", "Its runs, timed or not, include those on the perfect crystal, and the semilocal search for the defect's structures."]}}